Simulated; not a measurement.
{"formula": "La3C2Br3", "space_group": "C222_1", "property": "relaxed structure and formation energy", "method": {"name": "r²SCAN+rVV10", "program": "dft"}, "notes": ["A learned potential took the relaxation's first steps, and DFT finished it. No distortion of lower symmetry was looked for, except any that an order of spins or orbitals brings, so the crystal may be unstable against one.", "The hull is built from a list of measured and predicted phases of these elements, in the same method. Most of those were relaxed by a learned potential and then loosely by DFT, which in a few left the potential's cell as it was.", "A label such as La1 counts that element's sites, in the structure's order.", "The formation energy is relative to double hcp La, graphite and solid Br₂.", "Our list of phases has no other structure of this formula, so none was compared."], "caution": "Some of these results are doubtful; see the notes after them.", "values": {"formation_energy_eV_per_atom": -1.509, "energy_above_hull_meV_per_atom": 0, "cohesive_energy_eV_per_atom": 5.58, "band_gap_eV": 0.0, "states_at_fermi_level_per_eV_per_atom": 0.12, "unenhanced_sommerfeld_coefficient_mJ_per_K2_per_mol_of_atoms": 0.28, "density_g_per_cm3": 5.34, "volume_Å3_per_atom": 26.44, "magnetic_order": "none", "dimensions_of_bonding": 3, "is_polar": false, "nearest_neighbours_Å": {"C–C": 1.39, "La–C": 2.33, "La–Br": 3.06}, "neighbours": {"La1": "2 C at 2.38 Å (92° apart) and 4 Br (2 at 3.10 and 2 at 3.19 Å) [LaC₂Br₄ octahedron, angles 88 to 95°]", "La2": "4 C (2 at 2.63 and 2 at 2.83 Å), 4 Br (2 at 3.07 and 2 at 3.38 Å) and 5 La (1 at 3.66, 2 at 3.72 and 2 at 3.73 Å)", "La3 and La6": "3 C (1 at 2.33 and 2 at 2.72 to 2.76 Å), 4 Br at 3.12 to 3.20 Å and 2 La at 3.52 to 3.72 Å [more C from 3.72 Å]", "La4 and La5": "4 C at 2.60 to 2.83 Å, 4 Br at 3.08 to 3.33 Å and 2 La at 3.52 to 3.75 Å", "La7": "3 C (1 at 2.38, 1 at 2.66 and 1 at 2.76 Å), 4 Br at 3.06 to 3.30 Å and 3 La (1 at 3.67, 1 at 3.71 and 1 at 3.75 Å)", "C1, C2 and C3": "1 C at 1.39 to 1.40 Å and 5 La at 2.33 to 2.83 Å", "C4": "1 C at 1.40 Å and 5 La (1 at 2.33 and 4 at 2.61 to 2.76 Å)", "Br1, Br2 and Br6": "4 La at 3.07 to 3.27 Å", "Br3 and Br4": "4 La at 3.06 to 3.38 Å", "Br5": "4 La (1 at 3.10, 1 at 3.12 and 2 at 3.17 Å)"}, "lowest_mixture_of_other_formulas": [{"formula": "La4C2Br5", "space_group": "Immm", "share_of_atoms": 0.688, "formation_energy_eV_per_atom": -1.7, "structure_is_from": "the Materials Project"}, {"formula": "La2C2Br", "space_group": "C2/c", "share_of_atoms": 0.312, "formation_energy_eV_per_atom": -1.055, "structure_is_by_analogy": true}], "energy_above_that_mixture_meV_per_atom": -11}, "measured": ["Measured at an unlisted temperature: a = 11.533 Å, b = 17.070 Å and c = 17.054 Å (Zheng et al., Zeitschrift für anorganische und allgemeine Chemie 627, 2151, 2001; COD 1537060). The relaxed volume is 0.8% larger. In the measured cell, the relaxed fractional coordinates put every atom within 0.06 Å of its measured place. One C atom's nearest C in the measured crystal lies at 1.44 Å, and in the relaxed one those two lie 1.39 Å apart. Either the calculation or the measurement may be at fault, since published coordinates are often much less sure than the cell.", "Measured: volume 26.23 Å³/atom (diffraction)."], "structure": {"cell": {"a": 11.552, "b": 17.121, "c": 17.113}, "sites": [["La", "4b", 0, 0.1226, 0.25], ["La", "4b", 0, 0.3362, 0.25], ["La", "8c", 0.0115, 0.3726, 0.5034], ["La", "8c", 0.0337, 0.1426, 0.0163], ["La", "8c", 0.2177, 0.2665, 0.3954], ["La", "8c", 0.2354, 0.2553, 0.1252], ["La", "8c", 0.239, 0.4856, 0.6062], ["C", "8c", 0.007, 0.2195, 0.1504], ["C", "8c", 0.0057, 0.279, 0.0948], ["C", "8c", 0.2391, 0.4016, 0.4756], ["C", "8c", 0.2426, 0.3426, 0.5318], ["Br", "8c", 0.0032, 0.0079, 0.6168], ["Br", "8c", 0.0114, 0.243, 0.8677], ["Br", "8c", 0.0214, 0.4948, 0.1335], ["Br", "8c", 0.2321, 0.3679, 0.7592], ["Br", "8c", 0.2371, 0.117, 0.4966], ["Br", "8c", 0.2451, 0.1146, 0.7581]], "relaxed_in": "r²SCAN+rVV10", "before_relaxation": {"source": "a measured one from the Crystallography Open Database", "space_group": "C222_1", "cell": {"a": 11.533, "b": 17.07, "c": 17.054}, "sites": [["La", "4b", 0, 0.1244, 0.25], ["La", "4b", 0, 0.3396, 0.25], ["La", "8c", 0.0114, 0.3721, 0.5032], ["La", "8c", 0.0329, 0.1416, 0.0147], ["La", "8c", 0.2188, 0.2651, 0.3942], ["La", "8c", 0.2352, 0.2544, 0.1249], ["La", "8c", 0.239, 0.4867, 0.607], ["C", "8c", 0.0069, 0.218, 0.1513], ["C", "8c", 0.0073, 0.2781, 0.0924], ["C", "8c", 0.2392, 0.4021, 0.4738], ["C", "8c", 0.2418, 0.3435, 0.5317], ["Br", "8c", 0.0031, 0.007, 0.618], ["Br", "8c", 0.0107, 0.2437, 0.8669], ["Br", "8c", 0.0213, 0.496, 0.1325], ["Br", "8c", 0.2323, 0.3691, 0.759], ["Br", "8c", 0.2376, 0.117, 0.4975], ["Br", "8c", 0.2439, 0.1163, 0.757]]}}, "notes_on_the_results": {"notes": ["The states at the Fermi level are averaged over about 0.1 eV. Its bands overlap so little that this average may be what gives it most of them, so they and the Sommerfeld coefficient are only rough.", "Through its 2 to 4 C and 4 Br, each La shares faces with 0 to 4 La, edges with 7 to 9 La, and corners with 2 La.", "The relaxed crystal is itself among the listed phases, one from the Materials Project, and the Materials Project or the COD lists a sample in its space group.", "No lower state came from starting with parallel spins.", "Any gap is under 0.05 eV, as the valence and conduction bands touch or nearly do. They are at most 0.01 eV apart.", "Its bands, in r²SCAN+rVV10, touch or overlap only slightly, and that functional can close a real gap."], "on_the_method": {"known_error": "On compounds with a large volume per atom in our tests, it missed measured formation enthalpies by 0.06 eV per atom and volumes by 1.7% on average. Its competing phases and elements may have used any of our builds. Put on one zero, their energies agreed within 0.13 meV per atom in nine of ten, but about one magnetic run in fifty ended in another state."}}, "run_times": {"relaxation_and_ground_state": ["The learned potential PET-MAD, first guess at the structure, which DFT may not use (64 atoms): 19 s on 4 vCPUs (AMD EPYC).", "r²SCAN+rVV10 single point, 5 runs (64 atoms): from 40 s (18 k-points, light settings) to 78 s (18 k-points, spin-polarised, light settings) on 16 vCPUs, summing to 4.9 min.", "r²SCAN+rVV10 relaxation (64 atoms, 32 k-points, 7 steps): 2.0 min on 16 vCPUs (AMD EPYC).", "r²SCAN+rVV10 single point with band energies, 2 runs (64 atoms, 32 k-points): 2.2 min (bands at 12 k-points) and 12 min (bands at 54 k-points) on 16 vCPUs (Intel Xeon).", "Together these used 5.6 vCPU-hours."]}}